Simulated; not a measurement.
{"formula": "NaBaYBr6", "space_group": "P-31c", "property": "Bader charges", "method": {"name": "r²SCAN+rVV10, with Bader's analysis of the density", "program": "our DFT code", "known_error": "In our tests on over 100 crystals, our DFT code's and VASP's mean charges of an element differed by 0.01 e in the median, and by about 0.3 e at most, in perchlorates, where our DFT code's match a calculation with all the electrons."}, "notes": ["A Bader charge is not an oxidation state: in a salt it's usually smaller, and in an alloy it also counts how the atoms share the space.", "Our own script averages the atoms' charges, and gives any maximum of the density on a bond between two like atoms of a non-metal or metalloid to those atoms.", "The remaining notes are on the crystal's structure and ground state.", "The gap of a halide in r²SCAN+rVV10 is typically 25 to 35% too narrow, by our tests."], "values": {"mean_charges_e": {"Na": 0.87, "Ba": 1.6, "Y": 2.11, "Br": -0.76}, "mean_basin_volumes_Å3": {"Na": 9.3, "Ba": 29.0, "Y": 14.7, "Br": 43.3}}, "structure": {"cell": {"a": 7.355, "c": 13.586}, "sites": [["Na", "2c", "1/3", "2/3", 0.25], ["Ba", "2b", 0, 0, 0], ["Y", "2d", "2/3", "1/3", 0.25], ["Br", "12i", 0.0121, 0.369, 0.6311]], "relaxed_in": "r²SCAN+rVV10", "starting_structure": "a calculated one from the Alexandria database"}, "ground_state": {"method": "r²SCAN+rVV10", "program": "our DFT code", "energy_above_hull_meV_per_atom": 39, "magnetic_order": "none"}, "run_times": {"this_property": ["Our DFT code, r²SCAN+rVV10 single point with Bader charges (18 atoms, 75 k-points): 15 s on 16 vCPUs (Intel Xeon)."]}}